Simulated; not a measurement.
{"formula": "Cr2O3", "space_group": "R-3c", "property": "the band gap in the modified Becke–Johnson potential, a semilocal stand-in for a hybrid", "method": {"name": "the mBJ potential, starting from the crystal as relaxed in r²SCAN+U (U = 1 eV on Cr)", "program": "VASP 6.6.1", "run_in": "mBJ", "in_general": "Tran and Blaha's potential (2009) is made for gaps. It is self-consistent on the ground state's structure and magnetic order, without spin–orbit coupling. In our tests against measured gaps, it erred by 0.2 eV without bias for 29 common s–p semiconductors, where r²SCAN was 0.55 too low. mBJ averaged 0.7 too low for wide-gap insulators, 0.4 for empty d shells and 1.3 for copper(I). Open d shells can be far off. VASP gives the potential and its levels, and our own scripts find the band edges.", "caveats": ["The authors of mBJ fitted its two parameters to the measured band gaps of 23 solids, and this crystal may have been among them."]}, "structure": {"cell": {"a": 4.966, "c": 13.635}, "sites": [["Cr", "12c", 0, 0, 0.1525], ["O", "18e", 0.3057, 0, 0.25]], "relaxed_in": "r²SCAN+U (U = 1 eV on Cr)", "starting_structure": "a measured one from the Crystallography Open Database"}, "values": {"band_gap_in_mBJ_in_eV": 3.76, "excess_of_the_least_direct_gap_over_the_band_gap_in_mBJ_in_eV": 0.04}, "notes_on_the_results": {"notes": ["Band gap in mBJ, by VASP, on the structure and in the magnetic order that r²SCAN+U gave: 3.76 eV, indirect, from a point near k = (0.2, 0.2, 0) to the zone-boundary point k = (0, 0.5, 1). The least direct gap is 3.80 eV, at the zone-boundary point k = (0, 0.5, 1). Here k is in the reciprocal axes of the conventional cell.", "The potential's strength c, which follows from the cell's mean of |∇ρ|/ρ, is 1.43. Becke and Johnson's own potential has c = 1.", "Band gap in r²SCAN+U itself, by our DFT code in the ground state: 3.03 eV, indirect, from a point near k = (0.2, 0.2, 0) to a point near k = (0, 0.37, 0.67).", "Moments within atomic spheres in mBJ: Cr 2.39 μB (r²SCAN+U has 2.40)."]}, "run_times": {"this_calculation": ["VASP, mBJ ground state and band-edge search, including its r²SCAN start (10 atoms, 98 k-points, spin-polarised): 4.7 min on 16 vCPUs (AMD EPYC)."]}}